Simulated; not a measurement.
{"formula": "Ca4SbS2", "space_group": "Cmcm", "property": "orbital make-up of the electronic states", "method": {"name": "r²SCAN+rVV10, with Löwdin's projections of the states", "program": "our DFT code", "known_error": "In our tests on 61 crystals, our DFT code and VASP agreed within 0.05 eV on a centre and 1 point on a share nine times in ten, but another choice of orbitals often changes a share by 10 to 60% of itself, and typically moves a centre by 0.1 eV, or by 0.3 for an early metal's d and 0.7 for a metal's p."}, "notes": ["Our DFT code projects the states on free atoms' orbitals, made orthogonal by Löwdin's method, and our own script averages over energy, so counts and shares are approximate.", "A shell's centre is the mean energy of the middle 80% of its filled states, over all its element's atoms, and its marks are the means around their 10% and 90% points. Its count includes its share of the bonds, so a formally empty shell has one too.", "Energies are from the valence-band top, and states are counted down to −17 eV. A shell may have gaps between its marks, so its centre is a mean and needn't be a level. Weight in a distant band can pull a mark far out, and the centre too.", "The shares of the highest filled and the lowest empty state are means over any states that are degenerate with them. Those within 0.3 eV can differ, since a flatter band nearby can outweigh that state.", "The rest of the states lies in shells that aren't named, such as most elements' outer s, or in no orbital, as between the atoms. Most metals' empty p shells aren't projected on, so their neighbours' counts and shares take in part of that weight.", "The empty d shell of Ca is projected on for the shares, and not for the counts.", "The d shell of Ca is wide enough to take in part of the neighbours' states, so its weight in the filled states can be too high.", "These states are calculated without spin–orbit coupling, which would split Sb 5p.", "The remaining notes are on the crystal's structure and ground state.", "r²SCAN+rVV10 can choose the wrong magnetic order, or give one to a crystal that really has none."], "caution": "The crystal's structure or ground state is in some doubt; see the notes after the results.", "values": {"filled_shells": {"Sb 5s": {"electrons_per_atom": 1.8, "centre_eV": -8.91, "lower_mark_eV": -9.2, "upper_mark_eV": -7.9}, "Sb 5p": {"electrons_per_atom": 5.0, "centre_eV": -2.0, "lower_mark_eV": -3.0, "upper_mark_eV": -1.0}, "S 3p": {"electrons_per_atom": 5.4, "centre_eV": -4.11, "lower_mark_eV": -4.8, "upper_mark_eV": -3.3}}, "shares_within_0.3_eV_of_the_valence_band_top_percent": {"Ca 3d": 58, "Sb 5p": 7, "S 3p": 3, "Sb 5s": 1, "the rest": 31}, "shares_within_0.3_eV_of_the_conduction_band_bottom_percent": {"Ca 3d": 85, "Sb 5p": 1, "S 3p": 1, "the rest": 13}, "shares_of_the_highest_filled_state_percent": {"Ca 3d": 55, "Sb 5p": 12, "S 3p": 5, "Sb 5s": 1, "the rest": 27}, "shares_of_the_lowest_empty_state_percent": {"Ca 3d": 84, "Sb 5s": 1, "the rest": 15}}, "structure": {"cell": {"a": 4.205, "b": 13.27, "c": 13.583}, "sites": [["Ca", "4a", 0, 0, 0], ["Ca", "4c", 0, 0.4371, 0.25], ["Ca", "8f", 0, 0.2676, 0.6213], ["Sb", "4c", 0, 0.11, 0.25], ["S", "8f", 0, 0.3669, 0.0559]], "relaxed_in": "r²SCAN+rVV10", "starting_structure": "a calculated one from the Alexandria database"}, "ground_state": {"method": "r²SCAN+rVV10", "program": "our DFT code", "energy_above_hull_meV_per_atom": 75, "magnetic_order": "antiferromagnetic"}, "notes_on_the_results": {"notes": ["The remaining notes are on the crystal's structure and ground state.", "In r²SCAN+rVV10, a gap as narrow as this crystal's is often half the real one, or less."]}, "run_times": {"this_property": ["Our DFT code, r²SCAN+rVV10 single point with density of states, 2 runs (28 atoms, 63 k-points, 260-point k-mesh for the density of states, spin-polarised): 3.1 to 3.9 min each on 16 vCPUs (AMD EPYC).", "Of these, the runs added for the analysis of the shells (methods run: r²SCAN+rVV10) used 63 vCPU-minutes.", "Of these, the runs added for the analysis of the band edges (methods run: r²SCAN+rVV10) used 49 vCPU-minutes.", "A calculation may also rest on runs that weren't added for it."]}}